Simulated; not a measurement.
{"formula": "MgIrPtZn", "space_group": "F-43m", "property": "optical response and colour of a metal", "method": {"name": "r²SCAN", "program": "dft", "known_error": "In our tests on 21 metals, its reflectance near 633 nm missed the measured one by 4 percentage points in the median, but by 19 to 28 in copper, TiN and AuAl₂, and in an earlier test by 38 in VN."}, "notes": ["The spectrum is that of independent particles, without local fields or spin–orbit coupling. The free electrons' damping isn't calculated, but taken as 0.1 eV. The transitions between bands are smeared by 0.1 eV, and their lifetimes, which would smooth peaks and dips, are left out.", "A reflectance is a flat surface's at normal incidence, and the colour is that of its mirror reflection in daylight. They and ε are means over polarisations. The film is free-standing and has that mean ε, and the sunlight is AM1.5G. The sphere is far smaller than the wavelength, and a value for a range is a mean over photon energy.", "The lowest plasmon is taken as the first energy at which ε₁ rises through zero with an ε₂ under 2, or under 5 if that zero is sharp. The strongest peak of energy loss can lie far higher. Over 8 eV ε₁ often grazes zero, so the plasmon can be many eV wide, and another zero could have counted. Its energy hasn't been tested against measurement."], "values": {"unscreened_plasma_energy_of_free_electrons_eV": 6.7, "lowest_plasmon_eV": 19.77, "interband_onset_eV": null, "reflectance_percent": {"450 nm": 56, "550 nm": 59, "633 nm": 62, "650 nm": 62}, "permittivity_at_633_nm": {"ε1": -7.7, "ε2": 19}, "interband_ε2": {"0.5 eV": 18, "0.75 eV": 20, "1 eV": 21, "1.25 eV": 23, "1.5 eV": 24, "2 eV": 18, "3 eV": 9.1, "5 eV": 6.3}, "plasmonic_quality_−ε1/ε2_at_633_nm": 0.41, "colour_CIELAB": {"L*": 82, "a*": 0, "b*": 3, "C*": 3}, "sunlight_absorbed_by_an_opaque_piece_percent": 35, "daylight_through_a_10_nm_film_percent": 26, "absorption_of_a_small_sphere_in_water_um2_per_um3": {"400 to 700 nm": 20, "700 to 1350 nm": 5.2}, "mean_interband_ε2_from_800_to_2500_nm": 22}, "structure": {"cell": {"a": 6.112}, "sites": [["Mg", "4a", 0, 0, 0], ["Ir", "4c", 0.25, 0.25, 0.25], ["Pt", "4d", 0.75, 0.75, 0.75], ["Zn", "4b", 0.5, 0.5, 0.5]], "relaxed_in": "r²SCAN", "starting_structure": "a calculated one from the Alexandria database"}, "ground_state": {"method": "r²SCAN", "program": "dft", "energy_above_hull_meV_per_atom": 60, "magnetic_order": "none"}, "notes_on_the_results": {"notes": ["The mean ε₁ first rises through zero at 4.62 eV, but with an ε₂ of 6.2 that is too damped to count as a plasmon. The lowest zero that is sharp, or has little loss, is the plasmon at 19.77 eV.", "Up to 8 eV, the mean ε₂ of the transitions between bands has a local peak of 25 at 1.4 eV. It is already over 1 at 0.3 eV, the lowest energy that is looked at, so no onset is given. A clear window, in which it stays under 1 just above the plasmon, is looked for only where the plasmon lies under 5 eV.", "The absorption of a small sphere of it in water has no strong, clear peak between 0.5 and 5 eV, but rises to 62 μm² per μm³ by 5 eV. The sphere's plasmon needs ε₁ near −3.5 and a small ε₂."]}, "run_times": {"this_property": ["r²SCAN single point with independent-particle optics (4 atoms, 1,024 k-points, 58 bands, k·p interpolation between the k-points): 29 s on 4 vCPUs (AMD EPYC)."]}}